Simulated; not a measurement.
{"formula": "Sc4Ag", "space_group": "C2/m", "property": "plasma frequency and Fermi velocity", "method": {"name": "r²SCAN", "program": "The DFT code and BoltzTraP2 26.3.1", "known_error": "In our tests on 28 metals, its plasma frequencies missed the measured ones by 13% in the median and were mostly too high, most of all in the magnets Fe and FeSn, at 1.7 and 2.6 times the measured."}, "notes": ["BoltzTraP2 interpolated the bands from 518 irreducible k-points. The sums over the Fermi surface are at 300 K, without spin–orbit coupling. The plasma frequency is Drude's, unscreened. All electrons are taken to have one mean free path λ, which isn't calculated. Correlations that make electrons heavier are left out.", "These are the figures of the magnetic order that is given, and can change much with that order."], "caution": "The crystal's structure or ground state is in some doubt; see the notes after the results.", "values": {"plasma_frequency_eV": 2.6, "rms_fermi_velocity_1e5_m_per_s": 2.38, "resistivity_times_mean_free_path_1e-16_ohm_m2": 18.6, "lowest_plasma_frequency_eV": 2.19, "highest_plasma_frequency_eV": 3.12, "resistivity_times_mean_free_path_along_best_axis_1e-16_ohm_m2": 13.5, "resistivity_times_mean_free_path_along_worst_axis_1e-16_ohm_m2": 26.4, "spin_polarisation_of_current_percent": -7}, "structure": {"cell": {"a": 11.308, "b": 3.425, "c": 7.711, "beta": 129.24}, "sites": [["Sc", "4i", 0.2395, 0, 0.8215], ["Sc", "4i", 0.4338, 0, 0.6362], ["Ag", "2a", 0, 0, 0]], "relaxed_in": "r²SCAN", "starting_structure": "a calculated one from the Alexandria database"}, "ground_state": {"method": "r²SCAN", "program": "dft", "energy_above_hull_meV_per_atom": 65, "magnetic_order": "ferromagnetic", "kind_of_order_is_decided_in_this_method": false}, "notes_on_the_results": {"notes": ["The plasma frequency is 3.12 eV along b, 2.40 normal to the ab plane and 2.19 along a, with a root mean square of 2.60.", "The resistivity times λ is 13.5 × 10⁻¹⁶ Ω m² along b, 20.2 normal to the ab plane and 26.4 along a, with a harmonic mean of 18.6.", "The mean plasma frequency is 1.77 eV for the majority spin and 1.90 eV for the minority spin, which add in squares. In these sums the two spins have 0.48 and 0.58 states per eV and atom, with root-mean-square velocities of 2.41 and 2.36 × 10⁵ m/s. With one relaxation time, the current's spin polarisation is 7%, in favour of the minority spin.", "The remaining notes are on the crystal's structure and ground state.", "The magnetic order is undecided, since a rougher run with opposed spins, which are slight within the atomic spheres, ended near or below parallel spins and wasn't followed up. DFT often gives a metal weak moments that the real one lacks, so this one's may not be real."]}, "run_times": {"this_property": ["r²SCAN single point with band energies, 3 runs (5 atoms, 800 k-points, spin-polarised): from 28 s (bands at 182 k-points) to 34 s (bands at 320 k-points) on 16 vCPUs (AMD EPYC), summing to 94 s.", "BoltzTraP2, band interpolation and Boltzmann transport, 2 runs (5 atoms, 11 bands): 5 s (182 irreducible k-points) and 5 s (518 irreducible k-points) on 4 vCPUs (AMD EPYC).", "Together these used 26 vCPU-minutes."]}}